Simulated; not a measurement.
{"formula": "NaBa4Sb3O12", "space_group": "Im-3m", "property": "elastic stiffness", "method": {"name": "r²SCAN, from the stresses under strains of about 1% with the atoms relaxed, at 0 K", "program": "dft", "known_error": "In our tests of r²SCAN on semiconductors and insulators without moments, the bulk modulus was typically 6% from the measured one (167 crystals), and the shear modulus 4%, mostly too high (57)."}, "notes": ["The constants are the independent ones, in Voigt's notation.", "The first three moduli are a polycrystal's, as Hill's means of Reuss's and Voigt's bounds, and they give the sound speeds and the Debye temperature. The hydrostatic bulk modulus is a single crystal's, in the limit of zero pressure. The minimum conductivity is Cahill's estimate of what vibrations alone would carry in the same solid fully disordered, at high temperature, and isn't the crystal's.", "An elastically stable crystal can still have unstable vibrations.", "The values leave out spin–orbit coupling.", "The remaining notes are on the crystal's structure and ground state.", "The gap in r²SCAN is typically 20 to 30% too narrow, by our tests."], "values": {"bulk_modulus_GPa": 120, "shear_modulus_GPa": 78.8, "young_modulus_GPa": 194, "poisson_ratio": 0.23, "elastically_stable": true, "elastic_constants_GPa": {"C11": 224, "C12": 67.3, "C44": 79.0}, "density_g_per_cm3": 6.56, "hydrostatic_bulk_modulus_GPa": 120, "bulk_modulus_bounds_GPa": [120, 120], "shear_modulus_bounds_GPa": [78.8, 78.8], "universal_anisotropy_index": 0.0, "bulk_over_shear_modulus": 1.52, "young_moduli_along_x_y_z_GPa": [193, 193, 193], "linear_compressibilities_along_x_y_z_per_TPa": [2.79, 2.79, 2.79], "longitudinal_sound_speed_km_per_s": 5.85, "transverse_sound_speed_km_per_s": 3.47, "mean_sound_speed_km_per_s": 3.84, "debye_temperature_K": 471, "minimum_lattice_thermal_conductivity_W_per_m_K": 1.2}, "measured": ["Measured: density 6.65 g/cm³ (cubic)."], "structure": {"cell": {"a": 8.3}, "sites": [["Na", "2a", 0, 0, 0], ["Ba", "8c", 0.25, 0.25, 0.25], ["Sb", "6b", 0, 0.5, 0.5], ["O", "12d", 0.25, 0, 0.5], ["O", "12e", 0.2724, 0, 0]], "relaxed_in": "r²SCAN", "starting_structure": "a measured one from the Crystallography Open Database"}, "ground_state": {"method": "r²SCAN", "program": "dft", "energy_above_hull_meV_per_atom": 0, "magnetic_order": "none"}, "run_times": {"this_property": ["r²SCAN relaxation in a fixed cell for the elastic constants, 2 runs (20 atoms, 4×4×4 k-mesh, 4 steps): 15 s each on 16 vCPUs.", "r²SCAN relaxation in a fixed cell for the elastic constants (20 atoms, 4×4×4 k-mesh, 1 step): 21 s on 4 vCPUs (AMD EPYC).", "Together these used 9.4 vCPU-minutes."]}}